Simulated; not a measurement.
{"formula": "Ba2La2Mn4O11", "space_group": "Cmmm", "property": "lattice thermal conductivity", "of": {"temperature_K": 300}, "method": {"name": "the phonons' Boltzmann equation with three-phonon, four-phonon and isotope scattering but none by spins, and wave-like tunnelling between branches, on forces from r²SCAN+U", "program": "The DFT code, phono3py 4.13 and FourPhonon 1.3, with our own scripts for the force constants", "known_error": "In our test of r²SCAN near 300 K on 44 crystals that are bonded in three dimensions, it lay typically 13% above single crystals' measured values and 50% above polycrystals', and one in ten was off by a factor of 2. None of those was a metal or a magnet, or held hydrogen."}, "notes": ["The crystal is taken as perfectly ordered, and any mixing of its elements on one kind of site, as in a solid solution, would usually lower the conductivity, and greatly if their masses differ widely.", "The conductivity is a mean over directions, for the perfect lattice as it is at 0 K, whether or not that survives to this temperature.", "The force constants were fitted to the forces in 38 randomly displaced supercells, without the long-range forces of Born charges, for which the crystal's gap in r²SCAN+U is too narrow.", "The forces are those of the antiferromagnetic state that was calculated, at 0 K. Heat that the spins carry is left out, and so is their scattering of phonons. That scattering would lower the lattice's part, above all where the spins are disordered. In our test at 300 K, MnF₂, MnO and MnTe, and NiO and Fe₂O₃ with a U, came out at 0.7 to 1.4 times their measured conductivities, but Cr₂O₃ at 3.4 times.", "The strongest bonds set the cubic forces' share, which says little of a loosely held atom.", "The carriers' medians are weighted by the heat that each mode carries, and that of the free path needn't be the product of the other two. These medians follow whichever modes still carry the heat, so more scattering can raise them.", "Branches are counted from the lowest at each wavevector.", "The phonons' mesh has 390 wavevectors, and a listed mode's share of the heat is that of all its equivalent wavevectors together. The modes nearest Γ also stand for the longer waves that the mesh misses, so their shares, and those of the lowest frequencies, depend on the mesh.", "Tunnelling between branches is in the conductivity, and is left out of the shares of the heat and of the medians.", "The heat capacity and the diffusivity too are the vibrations' alone.", "Wavevectors q are in the reciprocal axes of the conventional cell. After ≡ comes the shortest equivalent one.", "The remaining notes are on the crystal's structure and ground state.", "In our tests on oxides, the gap in r²SCAN with a U missed measured ones by 0.5 eV on average, and was about as often too wide as too narrow.", "r²SCAN+U can choose the wrong magnetic order, or give one to a crystal that really has none."], "values": {"conductivity_W_per_m_K": 4.1, "conductivity_by_axis_W_per_m_K": {"a": 3.8, "b": 3.6, "c": 5.1}, "isotopically_pure_conductivity_W_per_m_K": 4.1, "conductivity_in_100_nm_grains_W_per_m_K": 3.0, "conductivity_by_axis_within_one_100_nm_grain_W_per_m_K": {"a": 2.7, "b": 2.5, "c": 3.8}, "frequency_below_which_heat_is_carried_in_100_nm_grains_cm-1": {"50%": 75, "90%": 323}, "percent_of_heat_by_the_lowest_three_branches_in_100_nm_grains": 55, "lattice_thermal_diffusivity_mm2_per_s": 1.6, "isochoric_heat_capacity_MJ_per_m3_K": 2.64, "heat_carriers": {"median_free_path_nm": 38, "median_speed_km_per_s": 3.1, "median_lifetime_ps": 11, "percent_of_heat_capacity_that_carries_half_the_heat": 0.5}, "frequency_below_which_heat_is_carried_cm-1": {"50%": 59, "90%": 253}, "percent_of_heat_by_frequency_cm-1": {"0 to 50": 38, "50 to 100": 35, "100 to 150": 7, "150 to 200": 5, "200 to 250": 4, "250 to 300": 3, "300 to 350": 2, "350 to 400": 2, "over 400": 4}, "percent_of_heat_by_branch": {"1": 21, "2": 24, "3": 23, "4": 2, "5": 1, "6": 2, "7 to 57": 27}, "modes_that_carry_the_most_heat": [{"branch": 3, "at": "q = (0, 0, 1/13)", "equivalent_wavevectors": 2, "frequency_cm-1": 42, "speed_km_per_s": 6.2, "lifetime_ps": 28, "percent_of_heat": 4.1}, {"branch": 3, "at": "q = (0, 1/3, 1/13)", "equivalent_wavevectors": 4, "frequency_cm-1": 59, "speed_km_per_s": 5.6, "lifetime_ps": 16, "percent_of_heat": 3.5}, {"branch": 3, "at": "q = (0, 1/3, 0)", "equivalent_wavevectors": 2, "frequency_cm-1": 43, "speed_km_per_s": 5.8, "lifetime_ps": 23, "percent_of_heat": 3.4}, {"branch": 3, "at": "q = (1/5, 0, 1/13)", "equivalent_wavevectors": 4, "frequency_cm-1": 66, "speed_km_per_s": 5.7, "lifetime_ps": 13, "percent_of_heat": 3.2}, {"branch": 3, "at": "q = (1/5, 0, 0)", "equivalent_wavevectors": 2, "frequency_cm-1": 48, "speed_km_per_s": 5.7, "lifetime_ps": 18, "percent_of_heat": 2.9}, {"branch": 3, "at": "q = (1/5, 1/3, 0)", "equivalent_wavevectors": 4, "frequency_cm-1": 62, "speed_km_per_s": 5.1, "lifetime_ps": 12, "percent_of_heat": 2.5}, {"branch": 1, "at": "q = (0, 0, 1/13)", "equivalent_wavevectors": 2, "frequency_cm-1": 23, "speed_km_per_s": 3.4, "lifetime_ps": 54, "percent_of_heat": 2.4}, {"branch": 3, "at": "q = (1/5, 1/3, 1/13)", "equivalent_wavevectors": 8, "frequency_cm-1": 75, "speed_km_per_s": 4.5, "lifetime_ps": 8.7, "percent_of_heat": 2.4}], "heat_capacity_weighted_anharmonic_linewidth_percent_of_frequency": 2.5, "cubic_forces_at_classical_thermal_displacements_percent_of_harmonic": 16, "four_phonon_percent_of_heat_carrying_phonons_scattering": 6, "tunnelling_percent_of_conductivity": 12}, "structure": {"cell": {"a": 8.209, "b": 15.495, "c": 3.869}, "sites": [["Ba", "4e", 0.25, 0.25, 0], ["La", "4g", 0.2673, 0, 0], ["Mn", "4j", 0, 0.1195, 0.5], ["Mn", "4j", 0, 0.3748, 0.5], ["O", "2c", 0.5, 0, 0.5], ["O", "4i", 0, 0.0945, 0], ["O", "4i", 0, 0.3823, 0], ["O", "4j", 0, 0.2528, 0.5], ["O", "8q", 0.2307, 0.1072, 0.5]], "relaxed_in": "r²SCAN+U (U = 1.7 eV on Mn)", "starting_structure": "a calculated one from the Materials Project"}, "ground_state": {"method": "r²SCAN+U", "program": "dft", "energy_above_hull_meV_per_atom": 0, "magnetic_order": "antiferromagnetic"}, "notes_on_the_results": {"notes": ["The conductivity would be 6% higher without four-phonon scattering, and unchanged in the relaxation-time approximation.", "Our own correction for the longest sound waves, which phono3py's mesh samples poorly, gives 15% of the conductivity.", "The grains' walls are taken to scatter every phonon. The conductivity in grains includes 0.51 W/(m K) of tunnelling, which was calculated again with the walls' scattering added to the modes' widths. The values by axis within one grain include tunnelling.", "Tunnelling isn't calculated again for the mean values without four-phonon scattering and with one isotope of each element, but is held at 0.51 W/(m K).", "By the fitted force constants, the lowest optical mode at Γ is 86 cm⁻¹, with 81% of its kinetic energy on Ba and 17% on La; and the lowest mode of the waves that double the cell, at the zone-boundary point q = (1, 0, 0) ≡ (0, 1, 0), is 65 cm⁻¹, moving the atoms mostly along a, with 78% of its kinetic energy on Ba and 11% on Mn. A mode can be low because its atoms are heavy, so these shares needn't show which atom is held most loosely.", "A separate calculation of its harmonic spectrum, by frozen waves, found no imaginary mode at its own wavevectors."]}, "run_times": {"this_property": ["Drawing of randomly displaced supercells: 3 s on 4 vCPUs (AMD EPYC).", "r²SCAN+U single point, 42 runs (spin-polarised): from 3.0 min (152 atoms, 12 k-points) to 14 min (152 atoms, 28 k-points) on 16 vCPUs (AMD EPYC), summing to 5.1 h.", "phono3py and FourPhonon, phonon Boltzmann transport with three-phonon scattering and randomly sampled four-phonon processes, after a fit of force constants to given forces (19 atoms, 390 three-phonon q-points): 4.5 min on 16 vCPUs (Intel Xeon).", "Together these used 83 vCPU-hours."]}}